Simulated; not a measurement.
{"formula": "MnPt6Au", "space_group": "P4/mmm", "property": "relaxed structure and formation energy", "method": {"name": "r²SCAN", "program": "our DFT code", "known_error": "On magnetic metals in our tests, it missed measured formation enthalpies by 0.08 eV per atom and volumes by 2% on average. Its competing phases and elements may have used any of our builds. Put on one zero, their energies agreed within 0.13 meV per atom in nine of ten, but about one magnetic run in fifty ended in another state."}, "notes": ["A learned potential took the relaxation's first steps, and DFT finished it. No distortion of lower symmetry was looked for, except any that an order of spins or orbitals brings, so the crystal may be unstable against one.", "The values with spin–orbit coupling rest on a further run, with no atom moved and the spins started along c. All the others leave it out. In our tests on six compounds, our DFT code and VASP differed by 0.01 eV per atom on average in the coupling's effect on the formation energy.", "The hull is built from a list of measured and predicted phases of these elements, in the same method. Most of those were relaxed by a learned potential and then loosely by DFT, which in a few left the potential's cell as it was.", "In our tests the cohesive energies of 22 transition metals missed by 0.4 eV per atom on average, and a compound carries its elements' errors in proportion.", "The states at the Fermi level are averaged over about 0.1 eV.", "A label such as Pt1 counts that element's sites, in the structure's order.", "The formation energy is relative to antiferromagnetic δ-Mn (lower in r²SCAN than its usual form), fcc Pt and fcc Au.", "Our list of phases has no other structure of this formula, so none was compared.", "r²SCAN can give a metal moments that are too large, or that the real one lacks, and can choose the wrong order."], "structure": {"cell": {"a": 3.934, "c": 7.948}, "sites": [["Mn", "1a", 0, 0, 0], ["Pt", "1c", 0.5, 0.5, 0], ["Pt", "1d", 0.5, 0.5, 0.5], ["Pt", "4i", 0, 0.5, 0.2414], ["Au", "1b", 0, 0, 0.5]], "relaxed_in": "r²SCAN", "before_relaxation": {"source": "a calculated one from the Alexandria database", "space_group": "P4/mmm", "cell": {"a": 3.963, "c": 7.988}, "sites": [["Mn", "1a", 0, 0, 0], ["Pt", "1c", 0.5, 0.5, 0], ["Pt", "1d", 0.5, 0.5, 0.5], ["Pt", "4i", 0, 0.5, 0.2397], ["Au", "1b", 0, 0, 0.5]]}}, "values": {"formation_energy_eV_per_atom": -0.24, "energy_above_hull_meV_per_atom": 30, "cohesive_energy_eV_per_atom": 5.33, "band_gap_eV": 0.0, "states_at_fermi_level_per_eV_per_atom": 0.82, "unenhanced_sommerfeld_coefficient_mJ_per_K2_per_mol_of_atoms": 1.93, "density_g_per_cm3": 19.2, "volume_Å3_per_atom": 15.38, "magnetic_order": "antiferromagnetic", "kind_of_order_is_decided_in_this_method": true, "net_moment_μB_per_formula_unit": 0.0, "formation_energy_with_spin_orbit_eV_per_atom": -0.226, "band_gap_with_spin_orbit_eV": 0.0, "states_at_fermi_level_with_spin_orbit_per_eV_per_atom": 0.91, "dimensions_of_bonding": 3, "is_polar": false, "nearest_neighbours_Å": {"Mn–Pt": 2.75, "Pt–Pt": 2.75, "Pt–Au": 2.78}, "neighbours": {"Mn": "12 Pt (8 at 2.75 and 4 at 2.78 Å) [cuboctahedron]", "Pt1": "8 Pt at 2.75 Å and 4 Mn at 2.78 Å [cuboctahedron]", "Pt2": "4 Au at 2.78 Å and 8 Pt at 2.84 Å [cuboctahedron]", "Pt3": "2 Mn at 2.75 Å, 8 Pt (2 at 2.75, 4 at 2.78 and 2 at 2.84 Å) and 2 Au at 2.84 Å [cuboctahedron]", "Au": "12 Pt (4 at 2.78 and 8 at 2.84 Å) [cuboctahedron]"}, "shortest_distances_of_other_pairs_Å": {"Mn–Mn": 3.93, "Au–Au": 3.93, "Mn–Au": 3.97}, "lowest_mixture_of_other_formulas": [{"formula": "MnPt7", "space_group": "Fm-3m", "share_of_atoms": 0.5, "formation_energy_eV_per_atom": -0.272, "structure_is_from": "OQMD"}, {"formula": "MnPt5", "space_group": "Cmmm", "share_of_atoms": 0.375, "formation_energy_eV_per_atom": -0.357, "structure_is_from": "Alexandria"}, {"formula": "Au", "share_of_atoms": 0.125}], "energy_above_that_mixture_meV_per_atom": 30}, "run_times": {"relaxation_and_ground_state": ["The learned potential PET-OMat, first guess at the structure, which DFT may not use (8 atoms): 7 s on 4 vCPUs (AMD EPYC).", "Our DFT code, r²SCAN single point, 10 runs (spin-polarised): from 10 s (8 atoms, 64 k-points) to 35 s (16 atoms, 196 k-points, light settings) on 4 vCPUs (AMD EPYC), summing to 3.6 min.", "Our DFT code, r²SCAN single point, 3 runs (16 atoms, spin-polarised): from 11 s (150 k-points, light settings) to 32 s (392 k-points) on 16 vCPUs (AMD EPYC), summing to 57 s.", "Our DFT code, r²SCAN relaxation, 4 runs (spin-polarised): from 12 s (8 atoms, 294 k-points, 4 steps) to 38 s (16 atoms, 392 k-points, 5 steps) on 16 vCPUs (AMD EPYC), summing to 84 s.", "Our DFT code, r²SCAN single point with band energies (16 atoms, 392 k-points, bands at 111 k-points, spin-polarised): 42 s on 16 vCPUs (AMD EPYC).", "Our DFT code, r²SCAN single point with density of states (16 atoms, 98 k-points, 784-point k-mesh for the density of states, spin-polarised): 24 s on 16 vCPUs (AMD EPYC).", "Our DFT code, r²SCAN+SOC single point with density of states (16 atoms, 98 k-points, 784-point k-mesh for the density of states): 67 s on 16 vCPUs (AMD EPYC).", "Together these used 88 vCPU-minutes."]}}